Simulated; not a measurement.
{"material": "amorphous SiO₂/largely crystalline HfO₂ with an oxide layer of 75% Dy and 25% Sn", "family": "dipole layers between amorphous silica and largely crystalline hafnia", "design": {"dopant": "Dy", "codopant": "Sn", "share": 25}, "added_cations_1e14_per_cm2": {"Dy": 5.44, "Sn": 1.81}, "method": "Learned potentials made this structure. NEP89 quenched the two films, and PET-MAD relaxed them, and then, with every mass set to 25 u, melted the middle of the stack at 5000 K, held it at 3200 K for 4.5 ps, cooled it to 1400 K in 9 ps and then to 100 K, and relaxed it. r²SCAN in our DFT code at 500 eV (PAW, Γ point, dipole correction) then relaxed it for up to 12 steps, towards 0.12 eV/Å. Atoms tagged 0 stayed where the potentials put them, and those tagged 2 moved as one body. The undoped stacks' and crystalline oxides' values were calculated beforehand in our DFT code, with the same PAW files. A threshold shift is the vacuum step of a blank, which is the same stack with a layer of HfO₂, less this stack's. The learned potential is poor for open 4f shells, so it melted Y in place of Dy, and only the DFT relaxation tells the two apart. There Dy is trivalent, with its 4f electrons held in the core, so their levels are left out of the gap.", "check_against_measurements": "This method missed its check: for six elements, differences between mean shifts were 0.32 V off, where 0.25 was allowed and predicting no change gives 0.44. That supports a large change's direction, and not its size. The other quantities are unchecked. Measured with Dy alone, in other stacks: about −0.25 V from a 1 nm cap, of which an unknown share reached the interface (Van Elshocht et al., Journal of Vacuum Science and Technology B 27, 209, 2009). No measured shift was compared for Sn.", "limits": "There is no silicon channel, gate metal or fixed charge, and the layer was put at the interface by hand. The potentials have no explicit long-range electrostatics. PET-MAD's energies favour large dipoles more than r²SCAN's do, so it probably exaggerates differences between layers. The slab's free faces can set its gap. The melt's height is fixed by an assumed volume for each oxide, which the added thickness mostly repeats.", "note": "This is one small glass. Its step scatters from glass to glass by 0.6 to 1.2 V, depending on the layer, so only the mean of many is a prediction. A state's shares are as our DFT code divides it among the atoms, and another division would give other shares.", "caution": "Some of these results are doubtful; see the notes after them.", "zero_of_the_shifts": "The blank only adds HfO₂ to HfO₂, which should shift nothing, yet its vacuum step lies 0.26 ± 0.05 V from that of the stack with no layer, for an unknown cause. So the zero of these shifts is unsure by about that much, and those from the blank were mostly more negative than the measured ones. This layer's mean shift is negative from the blank and positive from the stack with no layer, so the calculation doesn't show which way it moves a threshold.", "threshold_shift_of_all_cells_V": {"mean": -0.245, "standard_error": 0.073, "cells": 123, "mean_from_the_stack_with_no_layer": 0.01}, "r2SCAN": {"vacuum_step_hafnia_less_silica_eV": 2.012, "slab_gap_eV": 1.284, "highest_filled_state_shares": {"O": 0.95, "Si": 0.0, "Hf": 0.04, "Dy": 0.0, "Sn": 0.0}, "lowest_empty_state_shares": {"O": 0.56, "Si": 0.12, "Hf": 0.0, "Dy": 0.0, "Sn": 0.32}, "threshold_shift_V": -3.62, "largest_force_left_eV_per_angstrom": 0.032, "dopants": {"Dy": {"effective_coordination_number": 5.36, "oxygen_bond_angstrom": 2.256, "share_of_its_oxygens_on_Si": 0.35, "share_of_its_oxygens_on_Hf": 0.62}, "Sn": {"effective_coordination_number": 3.33, "oxygen_bond_angstrom": 2.068, "share_of_its_oxygens_on_Si": 1.0, "share_of_its_oxygens_on_Hf": 0.0}}, "Si_O_Si_bridges": 40, "oxygens_on_one_Si": 15, "O_O_bonds": 1}, "structure_from_the_learned_potentials": {"cell_angstrom": [10.5, 10.5, 29.0], "elements": "O O O Si O Si O Si O O O Si Si O Si O Si O O Si O O O Si Si O O O Si Si O Si O Si O Si O Si O Si O O Si O Si O O O O Si O O O O O O O O O O Si O Si O Si O O O O O Si O Hf Hf O Hf O O O O O O Hf O Hf Hf O Hf O Hf O O O O O Hf Hf Hf O O Hf O Hf O O O O Hf Hf O O O Hf O O O Hf O O Hf O O O Hf O O O O O O Hf O Hf O O O Hf O O Hf O O Hf O Dy O O Dy O Dy O O Dy Sn O Sn Dy O O O O O O O Dy", "tags": "111010011010001111101001000000111001010101100100101101010011110010001110222112122122121111221112111212121121212122121122212221212111212212121221111111111111111111111", "positions_angstrom": [[2.857, 5.764, 9.885], [2.656, 2.24, 12.537], [4.473, 0.401, 9.752], [3.048, 6.274, 8.374], [5.53, 6.224, 10.184], [3.704, 4.766, 5.909], [3.866, 1.414, 7.419], [3.722, 9.788, 10.762], [1.051, 8.12, 16.283], [5.513, 8.206, 5.294], [6.302, 4.927, 12.487], [8.765, 9.824, 6.227], [5.03, 0.634, 8.236], [2.208, 0.648, 5.47], [0.135, 9.434, 16.304], [4.999, 8.967, 11.307], [5.662, 7.366, 8.91], [7.047, 7.459, 16.586], [8.995, 1.745, 9.555], [8.962, 6.721, 6.418], [3.639, 6.826, 12.155], [8.94, 5.704, 7.698], [10.147, 10.12, 5.382], [2.708, 8.05, 12.899], [7.987, 1.631, 8.213], [7.657, 6.452, 5.447], [0.04, 3.918, 8.855], [5.44, 9.821, 7.345], [5.764, 9.775, 5.738], [8.961, 4.293, 8.494], [0.358, 1.152, 13.525], [6.608, 9.092, 11.039], [1.116, 1.445, 9.084], [3.611, 1.467, 5.819], [2.461, 5.691, 5.306], [4.004, 5.707, 11.065], [8.666, 0.412, 7.416], [1.048, 2.407, 12.712], [1.766, 6.825, 7.553], [1.642, 0.024, 8.759], [6.324, 6.992, 7.491], [8.081, 4.628, 9.822], [4.081, 3.064, 12.77], [6.371, 1.542, 8.286], [6.106, 6.777, 5.886], [5.208, 1.832, 12.553], [8.414, 3.063, 7.564], [5.112, 5.533, 5.483], [2.512, 9.542, 9.578], [1.471, 6.856, 5.944], [6.586, 8.595, 9.448], [7.002, 0.15, 11.372], [4.819, 0.511, 5.142], [2.7, 9.484, 11.961], [8.879, 8.308, 6.823], [4.051, 4.164, 11.502], [3.632, 4.993, 7.529], [3.628, 3.132, 5.496], [1.033, 0.31, 16.347], [0.368, 2.593, 11.235], [6.731, 1.233, 12.728], [7.486, 7.892, 11.726], [1.202, 9.896, 5.889], [1.726, 8.403, 5.409], [7.478, 4.205, 13.391], [1.096, 9.805, 7.493], [4.09, 7.516, 8.572], [7.354, 10.024, 5.41], [7.634, 2.615, 12.911], [1.211, 7.474, 12.965], [10.458, 2.488, 9.719], [10.402, 6.494, 5.676], [4.232, 9.298, 23.424], [9.489, 9.293, 23.436], [5.379, 0.545, 23.858], [3.474, 9.114, 19.816], [4.623, 2.328, 18.145], [0.453, 2.293, 22.039], [1.909, 5.952, 18.21], [5.705, 5.796, 22.039], [5.375, 4.047, 23.853], [7.101, 4.021, 20.289], [4.228, 5.794, 23.423], [8.235, 2.293, 21.853], [5.775, 0.573, 18.325], [1.57, 0.545, 22.321], [4.584, 5.271, 17.964], [0.721, 7.584, 18.472], [4.93, 9.099, 18.344], [8.495, 5.918, 19.696], [0.456, 9.294, 22.041], [8.23, 5.796, 21.852], [4.337, 0.497, 19.856], [1.827, 4.032, 20.166], [9.907, 2.101, 17.922], [1.565, 7.543, 22.317], [8.346, 5.734, 16.278], [5.851, 3.843, 18.741], [7.12, 7.577, 19.925], [2.939, 0.549, 23.796], [3.213, 2.253, 19.717], [0.132, 7.539, 23.851], [3.184, 5.632, 19.749], [5.375, 7.545, 23.854], [1.71, 5.28, 15.493], [7.063, 0.491, 20.194], [8.193, 0.545, 23.814], [5.64, 7.16, 18.051], [4.23, 2.294, 23.426], [9.14, 6.852, 14.947], [2.978, 5.791, 21.834], [10.038, 9.36, 17.87], [1.566, 4.043, 22.318], [2.984, 9.305, 21.836], [1.914, 3.96, 16.141], [5.71, 9.298, 22.044], [8.557, 2.277, 19.653], [1.925, 2.226, 18.173], [2.935, 4.046, 23.792], [9.487, 2.29, 23.436], [0.45, 5.792, 22.036], [9.735, 4.229, 16.102], [8.19, 7.545, 23.809], [6.82, 4.045, 22.335], [0.132, 4.042, 23.853], [9.509, 4.102, 19.727], [2.982, 2.292, 21.835], [9.647, 0.506, 19.903], [2.936, 7.547, 23.786], [2.156, 9.308, 18.318], [8.4, 9.374, 19.634], [1.827, 0.621, 20.239], [9.484, 5.791, 23.435], [7.273, 0.229, 13.867], [8.189, 4.044, 23.809], [8.239, 9.302, 21.853], [0.722, 0.631, 18.548], [0.136, 0.542, 23.856], [1.878, 7.547, 20.214], [6.824, 0.546, 22.338], [7.135, 2.299, 18.245], [5.709, 2.295, 22.045], [6.82, 7.546, 22.336], [7.141, 5.447, 18.146], [3.82, 5.189, 15.825], [4.399, 7.238, 19.814], [8.768, 5.068, 12.679], [7.152, 9.489, 15.806], [0.645, 3.624, 13.657], [3.424, 9.186, 16.293], [4.382, 3.964, 20.138], [4.198, 3.828, 14.152], [0.55, 4.171, 18.166], [9.621, 9.94, 13.167], [9.683, 7.692, 19.878], [7.495, 5.898, 11.271], [0.161, 5.82, 13.96], [4.335, 7.264, 16.497], [5.306, 0.036, 16.341], [7.492, 9.938, 17.906], [3.364, 8.498, 14.263], [9.436, 9.718, 15.247], [9.702, 6.158, 17.944], [7.278, 4.514, 14.947], [0.234, 2.417, 15.586]]}, "structure_after_r2SCAN": {"cell_angstrom": [10.5, 10.5, 29.0], "elements": "O O O Si O Si O Si O O O Si Si O Si O Si O O Si O O O Si Si O O O Si Si O Si O Si O Si O Si O Si O O Si O Si O O O O Si O O O O O O O O O O Si O Si O Si O O O O O Si O Hf Hf O Hf O O O O O O Hf O Hf Hf O Hf O Hf O O O O O Hf Hf Hf O O Hf O Hf O O O O Hf Hf O O O Hf O O O Hf O O Hf O O O Hf O O O O O O Hf O Hf O O O Hf O O Hf O O Hf O Dy O O Dy O Dy O O Dy Sn O Sn Dy O O O O O O O Dy", "tags": "111010011010001111101001000000111001010101100100101101010011110010001110222112122122121111221112111212121121212122121122212221212111212212121221111111111111111111111", "positions_angstrom": [[2.89, 5.692, 9.861], [2.84, 1.95, 12.223], [4.536, 0.355, 9.748], [3.048, 6.274, 8.374], [5.564, 6.107, 10.116], [3.704, 4.766, 5.909], [3.866, 1.414, 7.419], [3.785, 9.732, 10.763], [1.29, 7.752, 16.061], [5.513, 8.206, 5.294], [6.41, 4.772, 12.474], [8.765, 9.824, 6.227], [5.03, 0.634, 8.236], [2.208, 0.648, 5.47], [0.424, 9.101, 16.104], [5.095, 8.941, 11.289], [5.667, 7.293, 8.928], [7.319, 7.162, 16.503], [8.998, 1.748, 9.542], [8.962, 6.721, 6.418], [3.823, 6.625, 12.111], [8.94, 5.704, 7.698], [10.147, 10.12, 5.382], [2.867, 7.827, 12.852], [7.987, 1.631, 8.213], [7.657, 6.452, 5.447], [0.04, 3.918, 8.855], [5.44, 9.821, 7.345], [5.764, 9.775, 5.738], [8.961, 4.293, 8.494], [0.556, 0.967, 13.391], [6.701, 8.999, 10.988], [1.098, 1.496, 8.922], [3.611, 1.467, 5.819], [2.461, 5.691, 5.306], [4.101, 5.534, 10.985], [8.666, 0.412, 7.416], [1.258, 2.204, 12.575], [1.766, 6.825, 7.553], [1.642, 0.058, 8.744], [6.324, 6.992, 7.491], [8.094, 4.625, 9.811], [4.237, 2.81, 12.564], [6.371, 1.542, 8.286], [6.106, 6.777, 5.886], [5.38, 1.592, 12.378], [8.414, 3.063, 7.564], [5.112, 5.533, 5.483], [2.535, 9.627, 9.573], [1.471, 6.856, 5.944], [6.63, 8.502, 9.412], [7.176, 0.037, 11.222], [4.819, 0.511, 5.142], [2.751, 9.23, 11.875], [8.879, 8.308, 6.823], [4.205, 3.965, 11.32], [3.632, 4.993, 7.529], [3.628, 3.132, 5.496], [1.334, -0.031, 16.149], [0.449, 2.472, 11.173], [6.919, 1.048, 12.617], [7.56, 7.78, 11.672], [1.202, 9.896, 5.889], [1.726, 8.403, 5.409], [7.597, 4.011, 13.363], [1.096, 9.805, 7.493], [4.09, 7.516, 8.572], [7.354, 10.024, 5.41], [7.759, 2.45, 12.825], [1.399, 7.209, 12.929], [10.474, 2.474, 9.684], [10.402, 6.494, 5.676], [4.537, 8.947, 23.256], [9.794, 8.942, 23.268], [5.684, 0.194, 23.69], [3.741, 8.801, 19.658], [4.922, 1.996, 17.977], [0.757, 1.942, 21.872], [2.217, 5.629, 18.063], [6.009, 5.446, 21.871], [5.68, 3.696, 23.685], [7.407, 3.656, 20.115], [4.533, 5.443, 23.255], [8.54, 1.942, 21.685], [6.08, 0.25, 18.175], [1.875, 0.194, 22.154], [4.884, 4.959, 17.83], [1.019, 7.247, 18.294], [5.201, 8.778, 18.176], [8.797, 5.581, 19.554], [0.76, 8.943, 21.873], [8.535, 5.445, 21.684], [4.647, 0.169, 19.694], [2.134, 3.684, 19.977], [10.222, 1.815, 17.713], [1.869, 7.192, 22.15], [8.591, 5.449, 16.186], [6.147, 3.505, 18.588], [7.414, 7.246, 19.736], [3.243, 0.198, 23.629], [3.513, 1.911, 19.549], [0.437, 7.188, 23.683], [3.493, 5.304, 19.603], [5.679, 7.194, 23.687], [2.036, 5.019, 15.44], [7.369, 0.147, 20.016], [8.498, 0.194, 23.647], [5.919, 6.84, 17.942], [4.534, 1.943, 23.258], [9.297, 6.613, 14.838], [3.282, 5.44, 21.666], [10.329, 9.025, 17.663], [1.871, 3.692, 22.151], [3.288, 8.954, 21.668], [2.212, 3.688, 16.049], [6.015, 8.946, 21.876], [8.85, 1.945, 19.498], [2.229, 1.881, 17.98], [3.24, 3.695, 23.624], [9.791, 1.939, 23.268], [0.754, 5.441, 21.868], [9.986, 3.991, 15.769], [8.494, 7.194, 23.641], [7.125, 3.694, 22.167], [0.436, 3.69, 23.686], [9.809, 3.767, 19.58], [3.287, 1.941, 21.667], [9.95, 0.176, 19.694], [3.24, 7.196, 23.619], [2.438, 8.966, 18.123], [8.696, 9.037, 19.478], [2.137, 0.253, 20.04], [9.789, 5.44, 23.267], [7.524, 0.001, 13.693], [8.493, 3.693, 23.641], [8.543, 8.951, 21.685], [1.018, 0.293, 18.356], [0.441, 0.191, 23.688], [2.167, 7.229, 20.035], [7.129, 0.195, 22.17], [7.442, 1.964, 18.079], [6.014, 1.944, 21.877], [7.124, 7.195, 22.168], [7.433, 5.118, 18.012], [4.14, 4.879, 15.716], [4.686, 6.923, 19.678], [8.89, 4.874, 12.649], [7.456, 9.145, 15.678], [1.036, 3.432, 13.537], [3.759, 8.902, 16.186], [4.684, 3.623, 19.976], [4.336, 3.525, 13.959], [0.884, 3.837, 18.09], [9.798, 9.786, 13.024], [9.981, 7.354, 19.695], [7.613, 5.799, 11.349], [0.421, 5.558, 14.019], [4.63, 6.95, 16.321], [5.63, -0.289, 16.175], [7.803, 9.618, 17.737], [3.615, 8.349, 14.127], [9.711, 9.449, 15.056], [10.004, 5.786, 17.781], [7.351, 4.279, 14.916], [0.593, 2.167, 15.496]]}, "notes_on_the_results": {"known_limit": "Where our DFT code holds a lanthanide's 4f shell in the core, it uses pslibrary's PAW files with an added f projector. That projector was set by agreement with VASP, so a repeat in VASP isn't wholly independent. "}, "run_times": ["melt and quench of 2 cells with the learned potential PET-MAD, 64 runs (165 atoms): 2,145 to 5,283 s each on 4 vCPUs (AMD EPYC, Intel Xeon).", "r²SCAN relaxation in our DFT code, 126 runs (165 atoms): 118 to 1,327 s each on 16 vCPUs (AMD EPYC, Intel Xeon).", "HSE06 single point in our DFT code, 4 runs (165 atoms): 868 to 1,175 s each on 16 vCPUs (AMD EPYC, Intel Xeon)."]}